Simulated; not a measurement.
{"series": "Wet etching of GeH(GeH₃)₂–H, with no further water molecules", "what_changes": "the etchant", "about": "These values are gathered from the members' own records, and the series may have further members that aren't given here. A pair of members is compared in the methods that have both. The methods disagree on it if two put it in opposite orders, each by more than any stated margin, and it's otherwise too close to tell if one is within that margin. Signs are counted likewise. A percentage is null where the mean size is within the margin. Agreement between methods doesn't show that they're right.", "quantities": [{"quantity": "the free-energy barrier at 25 °C, in kJ/mol, as the largest rise from the separate reactants, their complex or an intermediate", "methods_and_checks": ["Each cluster is a free molecule, whose name gives the bond that breaks after a dash, or as atoms 1 and 2 of its SMILES, and one step's rate isn't a film's etch rate. The functionals' values are def2-TZVPD single points by PySCF 2.15.1, in SMD water unless another continuum is named, on B3LYP-D4's structures, which a learned potential proposed, and with B3LYP-D4's vibrations. Any CCSD(T) is Psi4 1.11's DLPNO, with MP2's correction to the basis limit and ωB97M-V's solvation. The separate reactants are the cluster alone, and the etchant with its waters, each at 1 mol/L but for water, which is pure. Every method's barrier is along the path whose top is the lowest found by ωB97M-V, though it may start from a minimum beside that path, and every method's highest free energy is on that same path, which needn't be the lowest by the other methods. These calculations missed their check against measurements. ωB97M-V's barriers are 13 kJ/mol (17%) off on average for molecules in water, and order 49 of 53 clearly different pairs rightly, but its differences are about as far off as the measured ones are large. Against films' etch rates it's 27 kJ/mol (30%) off for Si, Ge and their compounds, and 44 (54%) too low for metals' oxides. It orders only 24 of 35 clear pairs of films rightly, and wrongly makes nitride faster than silica in dilute HF, and Ge slower than Si in H₂O₂.", {"for": ["OH⁻", "F⁻", "HF₂⁻", "HO₂⁻, as an oxidant"], "about": "The continuum alone hydrates a small ion too weakly, so with few waters the separate reactants lie too high, by tens of kJ/mol where there are none, and the levels above them are too low. The barrier can still be much higher, with so little water to carry a proton or hydrate the group that leaves."}, {"for": ["OH⁻"], "about": "Water's own path also runs in such a bath, so a barrier above water's doesn't mean that this etchant slows the step."}, {"for": ["H₂O₂, as an oxidant", "HO₂⁻, as an oxidant"], "about": "In our oxidations by peroxides, ωB97M-V is on average 14 kJ/mol (about 12% of the barrier) above CCSD(T) at 100 highest saddles whose O–O is over 1.7 Å, by up to 49, but on average level with it at 292 shorter ones. So a barrier with a long O–O is probably too high, and its choice between two mechanisms with unlike O–O lengths is unreliable."}, {"for": ["H₂O₂, as an oxidant", "HO₂⁻, as an oxidant"], "about": "The products' complex is the lowest oxidised form that was found, which may lie further steps beyond the last saddle."}], "members": [{"member": "water", "note": "Direct.", "ωB97M-V": 212.4, "PBE0-D3(BJ)": 206.0, "r²SCAN-D4": 201.3, "LC-ωPBE-D3(BJ)": 222.2, "CCSD(T)": 229.9, "ωB97M-V in C-PCM": 212.8}, {"member": "OH⁻", "note": "Direct. Its record lists a doubt.", "ωB97M-V": 79.9, "PBE0-D3(BJ)": 82.9, "r²SCAN-D4": 77.3, "LC-ωPBE-D3(BJ)": 85.7, "CCSD(T)": 89.6, "ωB97M-V in C-PCM": 46.6}, {"member": "HF", "note": "Direct.", "ωB97M-V": 169.2, "PBE0-D3(BJ)": 171.7, "r²SCAN-D4": 162.4, "LC-ωPBE-D3(BJ)": 176.6, "CCSD(T)": 188.3, "ωB97M-V in C-PCM": 183.3}, {"member": "F⁻", "note": "Direct. Its record lists a doubt.", "ωB97M-V": 113.2, "PBE0-D3(BJ)": 120.6, "r²SCAN-D4": 110.8, "LC-ωPBE-D3(BJ)": 125.5, "CCSD(T)": 122.2, "ωB97M-V in C-PCM": 114.3}, {"member": "HF₂⁻", "note": "Direct.", "ωB97M-V": 125.3, "PBE0-D3(BJ)": 124.6, "r²SCAN-D4": 111.3, "LC-ωPBE-D3(BJ)": 134.4, "ωB97M-V in C-PCM": 125.6}, {"member": "H₂O₂, as an oxidant", "note": "Oxidation in one step. Its record lists a doubt.", "ωB97M-V": 162.6, "PBE0-D3(BJ)": 124.3, "r²SCAN-D4": 85.5, "LC-ωPBE-D3(BJ)": 186.7, "ωB97M-V in C-PCM": 171.0}, {"member": "HO₂⁻, as an oxidant", "note": "Oxidation in one step. Its record lists a doubt.", "ωB97M-V": 113.7, "PBE0-D3(BJ)": 84.7, "r²SCAN-D4": 52.4, "LC-ωPBE-D3(BJ)": 135.2, "ωB97M-V in C-PCM": 105.1}], "agreement": {"margin": 4.0, "all methods": {"on_each_member's_sign": {"agree": 7, "disagree": 0}, "on_each_pair's_order": {"agree": 14, "disagree": 5, "too_close_to_tell": 2}}, "PBE0-D3(BJ) against ωB97M-V": {"on_each_member's_sign": {"agree": 7, "disagree": 0}, "on_each_pair's_order": {"agree": 16, "disagree": 0, "too_close_to_tell": 5}, "mean_difference": -8.79, "mean_absolute_difference_as_percent_of_the_mean_size": 8.9, "mean_absolute_difference_in_changes_between_members_as_percent_of_their_mean_size": 37.6}, "r²SCAN-D4 against ωB97M-V": {"on_each_member's_sign": {"agree": 7, "disagree": 0}, "on_each_pair's_order": {"agree": 16, "disagree": 3, "too_close_to_tell": 2}, "mean_difference": -25.0, "mean_absolute_difference_as_percent_of_the_mean_size": 18.0, "mean_absolute_difference_in_changes_between_members_as_percent_of_their_mean_size": 62.4}, "LC-ωPBE-D3(BJ) against ωB97M-V": {"on_each_member's_sign": {"agree": 7, "disagree": 0}, "on_each_pair's_order": {"agree": 18, "disagree": 1, "too_close_to_tell": 2}, "mean_difference": 12.9, "mean_absolute_difference_as_percent_of_the_mean_size": 9.2, "mean_absolute_difference_in_changes_between_members_as_percent_of_their_mean_size": 15.5}, "ωB97M-V in C-PCM against ωB97M-V": {"on_each_member's_sign": {"agree": 7, "disagree": 0}, "on_each_pair's_order": {"agree": 20, "disagree": 0, "too_close_to_tell": 1}, "mean_difference": -2.51, "mean_absolute_difference_as_percent_of_the_mean_size": 6.8, "mean_absolute_difference_in_changes_between_members_as_percent_of_their_mean_size": 31.7}, "CCSD(T) against ωB97M-V": {"on_each_member's_sign": {"agree": 4, "disagree": 0}, "on_each_pair's_order": {"agree": 6, "disagree": 0}, "mean_difference": 13.8, "mean_absolute_difference_as_percent_of_the_mean_size": 9.6, "mean_absolute_difference_in_changes_between_members_as_percent_of_their_mean_size": 8.4}}}, {"quantity": "the path's highest free energy above the separate reactants at 25 °C, in kJ/mol", "methods_and_checks": ["Each cluster is a free molecule, whose name gives the bond that breaks after a dash, or as atoms 1 and 2 of its SMILES, and one step's rate isn't a film's etch rate. The functionals' values are def2-TZVPD single points by PySCF 2.15.1, in SMD water unless another continuum is named, on B3LYP-D4's structures, which a learned potential proposed, and with B3LYP-D4's vibrations. Any CCSD(T) is Psi4 1.11's DLPNO, with MP2's correction to the basis limit and ωB97M-V's solvation. The separate reactants are the cluster alone, and the etchant with its waters, each at 1 mol/L but for water, which is pure. Every method's barrier is along the path whose top is the lowest found by ωB97M-V, though it may start from a minimum beside that path, and every method's highest free energy is on that same path, which needn't be the lowest by the other methods. These calculations missed their check against measurements. ωB97M-V's barriers are 13 kJ/mol (17%) off on average for molecules in water, and order 49 of 53 clearly different pairs rightly, but its differences are about as far off as the measured ones are large. Against films' etch rates it's 27 kJ/mol (30%) off for Si, Ge and their compounds, and 44 (54%) too low for metals' oxides. It orders only 24 of 35 clear pairs of films rightly, and wrongly makes nitride faster than silica in dilute HF, and Ge slower than Si in H₂O₂.", {"for": ["OH⁻", "F⁻", "HF₂⁻", "HO₂⁻, as an oxidant"], "about": "The continuum alone hydrates a small ion too weakly, so with few waters the separate reactants lie too high, by tens of kJ/mol where there are none, and the levels above them are too low. The barrier can still be much higher, with so little water to carry a proton or hydrate the group that leaves."}, {"for": ["OH⁻"], "about": "Water's own path also runs in such a bath, so a barrier above water's doesn't mean that this etchant slows the step."}, {"for": ["H₂O₂, as an oxidant", "HO₂⁻, as an oxidant"], "about": "In our oxidations by peroxides, ωB97M-V is on average 14 kJ/mol (about 12% of the barrier) above CCSD(T) at 100 highest saddles whose O–O is over 1.7 Å, by up to 49, but on average level with it at 292 shorter ones. So a barrier with a long O–O is probably too high, and its choice between two mechanisms with unlike O–O lengths is unreliable."}, {"for": ["H₂O₂, as an oxidant", "HO₂⁻, as an oxidant"], "about": "The products' complex is the lowest oxidised form that was found, which may lie further steps beyond the last saddle."}], "members": [{"member": "water", "ωB97M-V": 212.4, "PBE0-D3(BJ)": 206.0, "r²SCAN-D4": 201.3, "LC-ωPBE-D3(BJ)": 222.2, "CCSD(T)": 229.9, "ωB97M-V in C-PCM": 212.8}, {"member": "OH⁻", "ωB97M-V": 79.9, "PBE0-D3(BJ)": 82.9, "r²SCAN-D4": 77.3, "LC-ωPBE-D3(BJ)": 85.7, "CCSD(T)": 89.6, "ωB97M-V in C-PCM": 46.6}, {"member": "HF", "ωB97M-V": 169.2, "PBE0-D3(BJ)": 171.7, "r²SCAN-D4": 162.4, "LC-ωPBE-D3(BJ)": 176.6, "CCSD(T)": 188.3, "ωB97M-V in C-PCM": 183.3}, {"member": "F⁻", "ωB97M-V": 113.2, "PBE0-D3(BJ)": 120.6, "r²SCAN-D4": 110.8, "LC-ωPBE-D3(BJ)": 125.5, "CCSD(T)": 122.2, "ωB97M-V in C-PCM": 114.3}, {"member": "HF₂⁻", "ωB97M-V": 125.3, "PBE0-D3(BJ)": 124.6, "r²SCAN-D4": 111.3, "LC-ωPBE-D3(BJ)": 134.4, "ωB97M-V in C-PCM": 125.6}, {"member": "H₂O₂, as an oxidant", "ωB97M-V": 162.6, "PBE0-D3(BJ)": 124.3, "r²SCAN-D4": 85.5, "LC-ωPBE-D3(BJ)": 186.7, "ωB97M-V in C-PCM": 171.0}, {"member": "HO₂⁻, as an oxidant", "ωB97M-V": 113.7, "PBE0-D3(BJ)": 84.7, "r²SCAN-D4": 52.4, "LC-ωPBE-D3(BJ)": 135.2, "ωB97M-V in C-PCM": 105.1}], "agreement": {"margin": 4.0, "all methods": {"on_each_member's_sign": {"agree": 7, "disagree": 0}, "on_each_pair's_order": {"agree": 14, "disagree": 5, "too_close_to_tell": 2}}, "PBE0-D3(BJ) against ωB97M-V": {"on_each_member's_sign": {"agree": 7, "disagree": 0}, "on_each_pair's_order": {"agree": 16, "disagree": 0, "too_close_to_tell": 5}, "mean_difference": -8.79, "mean_absolute_difference_as_percent_of_the_mean_size": 8.9, "mean_absolute_difference_in_changes_between_members_as_percent_of_their_mean_size": 37.6}, "r²SCAN-D4 against ωB97M-V": {"on_each_member's_sign": {"agree": 7, "disagree": 0}, "on_each_pair's_order": {"agree": 16, "disagree": 3, "too_close_to_tell": 2}, "mean_difference": -25.0, "mean_absolute_difference_as_percent_of_the_mean_size": 18.0, "mean_absolute_difference_in_changes_between_members_as_percent_of_their_mean_size": 62.4}, "LC-ωPBE-D3(BJ) against ωB97M-V": {"on_each_member's_sign": {"agree": 7, "disagree": 0}, "on_each_pair's_order": {"agree": 18, "disagree": 1, "too_close_to_tell": 2}, "mean_difference": 12.9, "mean_absolute_difference_as_percent_of_the_mean_size": 9.2, "mean_absolute_difference_in_changes_between_members_as_percent_of_their_mean_size": 15.5}, "ωB97M-V in C-PCM against ωB97M-V": {"on_each_member's_sign": {"agree": 7, "disagree": 0}, "on_each_pair's_order": {"agree": 20, "disagree": 0, "too_close_to_tell": 1}, "mean_difference": -2.51, "mean_absolute_difference_as_percent_of_the_mean_size": 6.8, "mean_absolute_difference_in_changes_between_members_as_percent_of_their_mean_size": 31.7}, "CCSD(T) against ωB97M-V": {"on_each_member's_sign": {"agree": 4, "disagree": 0}, "on_each_pair's_order": {"agree": 6, "disagree": 0}, "mean_difference": 13.8, "mean_absolute_difference_as_percent_of_the_mean_size": 9.6, "mean_absolute_difference_in_changes_between_members_as_percent_of_their_mean_size": 8.4}}}, {"quantity": "the free energy of the whole reaction with the neutral reagent, between separate molecules with no explicit water at 25 °C, in kJ/mol", "methods_and_checks": ["Each cluster is a free molecule, whose name gives the bond that breaks after a dash, or as atoms 1 and 2 of its SMILES, and one step's rate isn't a film's etch rate. The functionals' values are def2-TZVPD single points by PySCF 2.15.1, in SMD water unless another continuum is named, on B3LYP-D4's structures, which a learned potential proposed, and with B3LYP-D4's vibrations. Any CCSD(T) is Psi4 1.11's DLPNO, with MP2's correction to the basis limit and ωB97M-V's solvation. The separate reactants are the cluster alone, and the etchant with its waters, each at 1 mol/L but for water, which is pure.", "Against eight measured equilibria, ωB97M-V's net reactions are 28 kJ/mol (109%) too favourable for the four in which HF replaces a borate's OH, and 6 (47%) off on average for the rest.", {"for": ["HF"], "about": "Against the NBS tables (Wagman et al., J. Phys. Chem. Ref. Data 11, Suppl. 2, 1982), ωB97M-V in SMD hydrates a lone HF 14 kJ/mol (43%) too weakly, and a water 4 kJ/mol (16%) too strongly, which by itself makes the side with HF too high."}], "members": [{"member": "water", "ωB97M-V": 6.4, "PBE0-D3(BJ)": 11.6, "r²SCAN-D4": 1.1, "LC-ωPBE-D3(BJ)": 10.6, "CCSD(T)": 9.6, "ωB97M-V in C-PCM": 5.1}, {"member": "HF", "ωB97M-V": -27.2, "PBE0-D3(BJ)": -18.7, "r²SCAN-D4": -31.8, "LC-ωPBE-D3(BJ)": -21.8, "CCSD(T)": -19.0, "ωB97M-V in C-PCM": -24.4}, {"member": "H₂O₂, as an oxidant", "ωB97M-V": -351.1, "PBE0-D3(BJ)": -346.7, "r²SCAN-D4": -348.1, "LC-ωPBE-D3(BJ)": -351.4, "CCSD(T)": -360.8, "ωB97M-V in C-PCM": -342.4}], "agreement": {"margin": 4.0, "all methods": {"on_each_member's_sign": {"agree": 2, "disagree": 0, "too_close_to_tell": 1}, "on_each_pair's_order": {"agree": 3, "disagree": 0}}, "PBE0-D3(BJ) against ωB97M-V": {"on_each_member's_sign": {"agree": 3, "disagree": 0}, "on_each_pair's_order": {"agree": 3, "disagree": 0}, "mean_difference": 6.03, "mean_absolute_difference_as_percent_of_the_mean_size": 4.7, "mean_absolute_difference_in_changes_between_members_as_percent_of_their_mean_size": 1.1}, "r²SCAN-D4 against ωB97M-V": {"on_each_member's_sign": {"agree": 2, "disagree": 0, "too_close_to_tell": 1}, "on_each_pair's_order": {"agree": 3, "disagree": 0}, "mean_difference": -2.3, "mean_absolute_difference_as_percent_of_the_mean_size": 3.4, "mean_absolute_difference_in_changes_between_members_as_percent_of_their_mean_size": 2.3}, "LC-ωPBE-D3(BJ) against ωB97M-V": {"on_each_member's_sign": {"agree": 3, "disagree": 0}, "on_each_pair's_order": {"agree": 3, "disagree": 0}, "mean_difference": 3.1, "mean_absolute_difference_as_percent_of_the_mean_size": 2.6, "mean_absolute_difference_in_changes_between_members_as_percent_of_their_mean_size": 1.6}, "CCSD(T) against ωB97M-V": {"on_each_member's_sign": {"agree": 3, "disagree": 0}, "on_each_pair's_order": {"agree": 3, "disagree": 0}, "mean_difference": 0.567, "mean_absolute_difference_as_percent_of_the_mean_size": 5.5, "mean_absolute_difference_in_changes_between_members_as_percent_of_their_mean_size": 5.0}, "ωB97M-V in C-PCM against ωB97M-V": {"on_each_member's_sign": {"agree": 3, "disagree": 0}, "on_each_pair's_order": {"agree": 3, "disagree": 0}, "mean_difference": 3.4, "mean_absolute_difference_as_percent_of_the_mean_size": 3.3, "mean_absolute_difference_in_changes_between_members_as_percent_of_their_mean_size": 2.8}}}]}